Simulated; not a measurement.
{"film": "amorphous In–La oxide (In:La = 5:1)", "defect": "an oxygen vacancy", "series": "Oxygen vacancies in amorphous In–La oxide (In:La = 5:1), from site to site", "method": "Plane-wave PAW DFT in our DFT code, at the one k-point (¼, ¼, ¼) and at the film's own fixed lattice. r²SCAN found the structures, with the middle of a smooth cutoff at 330 eV in the searches and then at 540 eV. HSE06, DD-PBE0 and HISS are single points at those structures, at 510 eV. DD-PBE0 has 1/ε∞ = 0.245 of exact exchange, by the film's calculated ε∞, and HISS is a double range-separated hybrid. An even number of electrons was relaxed without spin, and then tested for a lower magnetic state in r²SCAN, but in the hybrids only at saddles with a narrow gap. \"HSE06, relaxed\" is no single point, but has each structure converged again in HSE06. At each charge DFT relaxed starting structures about the site, and for a full shell that stayed there a learned potential proposed more. The lowest form at the site was taken, which needn't be the lowest in the cell. Where hops were searched, it then settled, step by step, into any lower minimum that it reaches with its electrons kept, either over less than 0.2 eV or, if that minimum is no hop away, by a way no higher than its lowest hop. Values are for the settled form unless they say otherwise. A vacancy lies at that O site of the perfect film which is left over when all O are matched to those by the least movement, so it can move while trapped electrons stay on some of the same metals. An ionised one often settles at another site, and its main level then includes that move. Annealing, which wasn't done, would let an ionised one find lower sites and the glass close up further about it, and so raise its levels. Where no other start held two electrons, some moved metals or an O by 1 to 3 Å to make room for them, and how fast such a form arises is unknown. A formation energy has the Fermi level at the conduction edge, counts O from ½O₂ and H from ½H₂ at rest, and has Kumagai and Oba's correction for a charge's images. A level (q/q′) is the Fermi level at which those charges tie. Levels are counted from the same method's conduction edge in the perfect cell, with its atoms at rest, so a negative one is in the gap and a positive one in the band. That edge is at Γ, from a 2×2×2 mesh. Electrons that spread over more than a quarter of the atoms are the band's, and give no value. Atoms' shares and charges, lengths and harmonic wavenumbers are r²SCAN's. A free energy adds the ideal gas and three modes for each atom that comes or goes, and no other change in the film's vibrations or edges. To see whether the glass itself had relaxed, each full shell's form was undone, with any missing O put back in the best of up to 25 holes. A form one hop away wasn't, and may include such a gain. It's the end of one of the lowest few hops, and others may end lower. A metal counts as bonded to O and to H within 2.65 and 2.45 Å for In and 3.2 and 2.9 Å for La. A bond to O is broken or made if it passes that by 0.15 Å on both sides. Coordinates are in Å from the O, the vacant site, the H or the middle of two H.", "film's_making": "The film is modelled by 6 cubic and periodic cells of 150 atoms, with no surface and no hydrogen of their own. They're fully oxidised (In at +3, La at +3), so no cation dopes them, and they have no carriers. A learned potential cooled each from a melt, at 30 K/ps from 1,900 to 700 K, at no pressure. Its cations began mixed at random, and cells so small can't show whether they would separate. r²SCAN relaxed the cells to zero pressure, though a cube keeps a shear stress, mostly of 1 to 2 GPa, and aged them: it put a vacancy (neutral, and +2) or a proton at each O, or a hydride beside each metal atom, relaxed, undid that and relaxed again, and kept forms that were over 0.04 eV lower with no O–O or metal–metal bond. A wider search can still find lower ones. A sputtered or ALD film isn't made so, and its structure may differ.", "known_errors": "A random sample of defects was repeated, across some tens of amorphous oxides of In or Sn with various other cations. At the same structures, 34 r²SCAN levels differed in VASP by 0.03 eV, and 70 formation energies by 0.05 (root mean squares; 2 and 4% of the gap). From each method's conduction edge, 136 levels lay on average 0.53 eV higher in r²SCAN than in the RPA with G₀W₀'s edge, and 0.38 higher in HSE06 (20 and 14% of G₀W₀'s gap). DD-PBE0's and HISS's differed from the RPA's by 2 and 4% of it (root mean squares), though their gaps are 19 and 23% wider. None of those was a one-electron level, or that of a hydroxyl's own search. The following tests are of the same methods in amorphous In–Ga–Zn oxides, and not in this film. At 34 sites r²SCAN's search was repeated with twice the effort and another seed. Of their 60 forms, 49 kept their energy within 0.05 eV. Seven came out lower, by up to 0.4 eV (about 30% of r²SCAN's gap), and four higher, by up to 0.75. Forms in five compositions were relaxed again in cells eight times as large, in r²SCAN at the lower cutoff and with no new search. Some bare vacancies then gave their electrons to the band, and fell by 0.4 to 1.5 eV (30% of r²SCAN's gap or more), so the small cell can hold forms that a film wouldn't. They were all three neutral ones whose filled level lay within 0.3 eV of the conduction edge, three of 13 from there to 0.7, and seven of nine at +1 within 0.6, but none of 13 deeper forms. With electrons kept at the defect, 39 levels moved by 0.05 eV (root mean square; 4% of that gap), and 81 formation energies by 0.06, but 20 others, in which more than five atoms move over 0.5 Å, by 0.18 (15%). Where the ionised vacancy barely stays at its site, how far it settles depends on the search. ", "lab_check": "Nothing that this method gives for defects in this film has been checked against measurements. Against six measured amorphous oxides with Sn or Mg, HSE06's gaps were on average 31% too narrow, and HISS's and DD-PBE0's 12 and 15% off (root mean squares). What follows is of the same method in oxides of In, Ga and Zn alone. We found no measured thermodynamic level or formation energy of this defect in an amorphous film, so those and their trends with composition are unchecked. In crystalline ZnO, each method makes the vacancy deep, with no stable +1 charge, as is observed. Its filled level's depth there was 32% (1.0 eV) less than its absorption peak's energy in HSE06, which misses our bar of 0.8 eV, and 9 to 11% less in DD-PBE0 and HISS. With no bar set, 53 neutral vacancies' filled levels in amorphous InGaZnO₄ were compared with the mean optical depths of states in two sorts of transistor, which were put down to vacancies only by comparison with DFT. On average HSE06's were 17 and 31% too shallow, DD-PBE0's 36 and 13% too deep, and HISS's within 15%. HSE06's gap of amorphous InGaZnO₄ is 21% under measured ones, and DD-PBE0's and HISS's are 8 to 9% over.", "cell": {"atoms": "In50 La10 O90", "side_Å": 12.73, "film's_density_g/cm³": 6.82}, "site": "cell 6, site 76 (In3La), an O that was chosen at random, apart from its cell's others", "that_O_in_the_perfect_film": {"its_metals_(and_how_many_O_each_has)": "In at 2.16 Å (6 O), In at 2.22 Å (6 O), In at 2.29 Å (6 O), La at 2.36 Å (8 O)", "Bader_charge_e": -1.33, "electron's_potential_energy_over_the_mean_at_O_eV": 0.29, "atoms_within_3.5_Å_xyz": "O 0.00 0.00 0.00; In -1.98 -0.21 0.83; In -0.45 -0.63 -2.08; In 0.05 2.27 -0.26; La 1.28 -0.37 1.95; O -0.90 1.44 -2.12; O -1.99 2.01 0.39; O -2.52 -0.97 -1.15; O 0.83 2.26 1.76; O -1.46 -2.47 1.10; O 0.41 -2.55 -1.73; O 2.06 -2.31 0.62; O -1.35 0.17 2.88; O 2.17 2.28 -0.69; O 1.66 -0.41 -2.83; In 2.55 -1.69 -1.30"}, "cell's_gap_eV": {"r²SCAN": 1.53, "HSE06": 2.43, "DD-PBE0": 3.09, "HISS": 3.3, "HSE06, relaxed": 2.49}, "calculated_static_permittivity_in_the_correction": 17.0, "charges": [{"charge": "+2", "starting_structures": "27, of which 1 went to another place or bonding", "film's_change": {"furthest_move": "O by 1.02 Å", "move_over_0.5_Å": "2 O and 1 In", "bonds_broken": "1 In–O and 1 La–O", "bonds_made": "4 In–O"}, "atoms_within_3.5_Å_xyz": "O -0.54 1.35 -1.76; In -2.16 -0.17 0.89; La 1.32 -0.33 2.03; In -0.44 -0.58 -2.42; In 0.10 2.77 -0.05; O 0.66 1.99 1.82; O -1.90 1.98 0.45; O -2.43 -0.81 -1.14; O -1.39 -2.33 1.10; O 0.39 -2.39 -1.66; O 2.04 -2.22 0.59; O -1.41 0.09 2.88; O 2.19 2.40 -0.59; In 2.52 -1.67 -1.38; O 1.69 -0.43 -2.99", "formation_energy_eV": {"r²SCAN": 3.09, "HSE06": 3.18, "DD-PBE0": 3.78, "HISS": 4.19, "HSE06, relaxed": 3.19}, "of_which_the_images'_correction_in_r²SCAN_eV": 0.26, "a_lower_form_one_hop_away": {"hop": "the vacancy moves", "barrier_in_r²SCAN_eV": 0.24, "formation_energy_eV": {"r²SCAN": 2.71, "HSE06": 2.6, "DD-PBE0": 3.2, "HISS": 3.43}}}, {"charge": "+1", "starting_structures": "4, of which 3 gave electrons to the conduction band", "trapped_electrons": {"of_the_highest_filled_level": "In with 4 O has 27% (and gains 0.45 e), In with 5 O has 10% (and gains 0.23 e)", "closest_of_those_metals": "In–In at 2.97 Å, against 3.14 in the perfect film"}, "film's_change": {"furthest_move": "O by 1.81 Å", "move_over_0.5_Å": "9 O and 4 In", "bonds_broken": "10 In–O", "bonds_made": "8 In–O"}, "trapped_electrons'_Kohn–Sham_level_eV": {"r²SCAN": -0.88, "HSE06": -1.41, "DD-PBE0": -2.04, "HISS": -2.0}, "formation_energy_eV": {"r²SCAN": 5.51, "HSE06": 5.42, "DD-PBE0": 5.73, "HISS": 6.18}, "of_which_the_images'_correction_in_r²SCAN_eV": 0.09}, {"charge": "0", "starting_structures": "68, of which 42 gave electrons to the conduction band and 9 went to another place or bonding", "trapped_electrons": {"of_the_highest_filled_level": "In with 3 O has 25% (and gains 0.74 e), In with 5 O has 13% (and gains 0.39 e)", "closest_of_those_metals": "In–In at 2.73 Å, against 3.14 in the perfect film"}, "film's_change": {"furthest_move": "O by 1.91 Å", "move_over_0.5_Å": "9 O and 4 In", "bonds_broken": "9 In–O", "bonds_made": "7 In–O"}, "atoms_within_3.5_Å_xyz": "La 1.30 -0.40 1.92; In -2.25 -0.23 0.83; O -0.67 1.51 -1.92; In -0.65 -0.56 -2.47; O 0.67 1.98 1.61; O 0.55 -2.09 -1.57; O -2.34 -0.90 -1.14; In 0.01 2.78 -0.22; O -2.00 1.99 0.44; O -1.43 -2.42 1.06; O -1.33 0.04 2.76; O 2.13 -2.36 0.64; In 2.66 -1.51 -1.22; O 2.16 2.40 -0.71", "trapped_electrons'_Kohn–Sham_level_eV": {"r²SCAN": -0.68, "HSE06": -1.2, "DD-PBE0": -1.83, "HISS": -1.68, "HSE06, relaxed": -1.29}, "formation_energy_eV": {"r²SCAN": 5.12, "HSE06": 4.77, "DD-PBE0": 4.78, "HISS": 5.16, "HSE06, relaxed": 4.74}}], "level_(+2/0)_from_the_conduction_edge_eV": {"r²SCAN": 1.02, "HSE06": 0.8, "DD-PBE0": 0.5, "HISS": 0.48, "HSE06, relaxed": 0.78}, "that_level_with_the_lower_forms_one_hop_away_eV": {"r²SCAN": 1.21, "HSE06": 1.09, "DD-PBE0": 0.79, "HISS": 0.86}, "stable_charge_at_the_conduction_edge,_before_any_hop": {"r²SCAN": "+2", "HSE06": "+2", "DD-PBE0": "+2", "HISS": "+2", "HSE06, relaxed": "+2"}, "those_methods_agree_on_it": true, "levels_with_every_charge_at_the_chosen_site_eV": {"(+2/+1)": {"r²SCAN": 2.43, "HSE06": 2.24, "DD-PBE0": 1.95, "HISS": 1.99}, "(+1/0)": {"r²SCAN": -0.39, "HSE06": -0.65, "DD-PBE0": -0.95, "HISS": -1.03}}, "correlation_energy_U_there,_the_second_electron's_level_less_the_first's_eV": {"r²SCAN": -2.82, "HSE06": -2.89, "DD-PBE0": -2.9, "HISS": -3.02}, "notes": ["At charge +1, relaxing in HSE06 led to another structure, with a move of 0.5 Å, so that has no value.", "At charge 0, the first starts gave no form, so further ones moved metals or an O by 1 to 3 Å, and how fast this one arises is unknown.", "At charge 0, a start in which the vacancy went to another site lay 1.8 eV lower in the search.", "At charge 0, the film doesn't go back once the defect is undone, but in r²SCAN stays 1.64 eV over where it began."], "note_on_the_runs": "A run of rough relaxations has up to four, with the time of all and the steps of the longest.", "run_times": ["rough r²SCAN relaxations of a search, in our DFT code, 39 runs (149 to 150 atoms): 63 to 1,957 s each on 4 vCPUs (AMD EPYC, Intel Xeon).", "relaxations with a learned potential, and not DFT, 2 runs (149 atoms): 5 to 8 s each on one shared H100.", "r²SCAN relaxation and single point, in our DFT code, 6 runs (149 to 150 atoms): 226 to 690 s each on 8 vCPUs (Intel Xeon).", "single points in HSE06, DD-PBE0, HISS, with the search for lower states, in our DFT code, 4 runs (149 to 150 atoms): 554 to 6,471 s each on 16 vCPUs (AMD EPYC, Intel Xeon).", "HSE06 relaxation and single point, in our DFT code, 4 runs (149 to 150 atoms): 382 to 2,703 s each on 16 vCPUs (AMD EPYC, Intel Xeon).", "the molecule O₂ in each method, in our DFT code (2 atoms): 634 s on 8 vCPUs (Intel Xeon).", "r²SCAN force constants by finite differences, in our DFT code (150 atoms): 150 s on 8 vCPUs (AMD EPYC).", "single points in r²SCAN, HSE06, DD-PBE0, HISS, with the search for lower states, in our DFT code (150 atoms): 1,854 s on 32 vCPUs (AMD EPYC).", "single points in HSE06, with the search for lower states, in our DFT code (150 atoms): 34 s on one H100."]}